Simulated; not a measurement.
{"material": "amorphous In₂O₃", "defect": "Pt in place of In", "method": "These results are calculated by density functional theory, in the hybrid HSE06 unless a key names another functional. The film is modelled by 6 periodic cells, with no surface, which were chosen from 8 for a low energy and a wide gap. First the learned potential PET-MAD-S 1.6 quenched them from the melt at about 60 K/ps, with springs to keep hot anions from pairing. r²SCAN then aged each by keeping whichever of over 100 local disturbances lowered it, and r²SCAN+rVV10 relaxed it to zero stress. Plain r²SCAN then relaxed its atoms once more. Each site is a random In atom of a cell. The film only relaxes about the defect, and isn't melted or annealed with it, so an impurity that was there during growth may be bonded otherwise. Our plane-wave PAW DFT code relaxed each charge at fixed volume and spin, first in r²SCAN (500 eV) from distorted starts and from the neighbouring charges' structures, and then in HSE06 (450 eV) from the best of those, at the k-point (¼, ¼, ¼), with Γ too for the band edges. Spin–orbit coupling and zero-point motion are left out. Charged cells have Kumagai and Oba's correction, and vertical levels that of Gake et al., both in our own code, with the film's dielectric constants from perturbation theory in r²SCAN, at Γ in one to three of its cells.", "known_error": "In our tests, mostly on vacancies, H and main-group guests in oxides and nitrides, a site's thermodynamic level in HSE06 moved by 0.05 eV in VASP at the same structures (root mean square), by 0.2 in a cell four times as large, and by 0.2 with 60% more starts, which moved a mean of six sites by 0.1. Most hardly moved, and a few by 1 eV or more. Those starts moved HSE06's vertical levels by 0.4 eV, and formation energies in both HSE06 and r²SCAN by 0.2, apart from two sites in Si₃N₄. Where we compared them, HSE06's gaps of such cells lay from about 1.5 eV under measured ones (SiO₂ and AlN) to about 1 over (Nb₂O₅), so whether a level near an edge is in a real film's gap isn't settled.", "check_against_measurements": "In HSE06, eleven vertical levels in amorphous oxides were 0.9 eV from measured absorption, photoemission and detrapping energies (root mean square), which misses our bar of 0.6, though an absorption also has the attraction that these leave out. The error in a change was 1.2 eV, against 2.1 for predicting none. HSE06's thermodynamic levels in two silicate glasses failed against redox potentials in melts: under 80% of pairs were in order, and changes were worse than predicting none. A melt compensates each charge and these cells don't, and the errors follow the defect's charge, by about 1 eV for each unit.", "definitions": "A level is the Fermi level at which two relaxed charges are equal in energy, whatever barrier lies between them. A vertical level keeps the atoms of its first charge, and has no attraction between electron and hole. Each method's edges are its own highest filled and lowest empty levels of the same cell with nothing added. They can be tail states, and they and the film's own traps can lie on the miscoordinated atoms that a fast quench leaves. U is the level at which a charge gains an electron less that at which it loses one. It is given only at sites where every carrier is on or beside the defect, and the spin on the Pt changes in both steps with no bond between anions made or broken, so its mean needn't be the difference of the mean levels. A carrier counts as spread if under about half of it lies in a sphere of 15 atoms' volume. So small a cell can't hold a shallow, hydrogen-like state. A state with no unpaired electron is spin-restricted. Each method has its own state of each charge, which is the lowest that it found, except that one with a spread carrier has to be 0.7 eV lower to count, and one with a carrier trapped elsewhere 0.5 eV. Charges that weren't tried can be lower, as the film itself can trap further carriers. A bond is any contact within 0.45 Å of the covalent radii's sum that no third atom bridges at over 80°. Formation energies have the Fermi level at the method's own valence edge, and exchange atoms with fcc Pt and tetragonal In. They leave out what the glass itself gained, where undoing the defect shows a gain. If the Pt held all the change, its formal valence would be the charge plus 3. An atom's spin or share is that in its Voronoi cell.", "charges_tried": ["+1", "0", "−1", "−2", "−3"], "site": "5 of 6", "place_angstrom": [0.11, 8.11, 2.44], "bonds_of_the_In_that_was_there_in_r2scan": "O at 2.03, O at 2.09, O at 2.22, O at 2.27, O at 2.28, O at 2.28 Å", "the_host_cells_atoms_by_number_of_bonds_in_r2scan": {"In": {"4": 1, "5": 16, "6": 25}, "O": {"3": 18, "4": 45}}, "structure_before_relaxing_made_from_the_r2scan_host": {"lattice_angstrom": [[11.082, 0.088, -0.515], [0.084, 11.219, 0.023], [-0.516, 0.017, 11.372]], "positions_angstrom": {"In1": [3.21, 7.1, 1.6], "In2": [7.76, 7.06, 2.15], "In3": [7.23, 2.77, 7.62], "In4": [1.59, 1.68, 11.07], "In5": [4.67, 5.06, 7.81], "In6": [4.17, 2.0, 8.85], "In7": [0.44, 5.51, 0.31], "In8": [4.69, 6.57, 4.82], "In9": [-0.03, 9.4, 11.03], "In10": [6.62, 4.74, 10.38], "In11": [10.27, 2.87, 4.94], "In12": [2.03, 4.19, 6.14], "In13": [7.79, 0.8, 4.27], "In14": [5.88, 9.59, 2.87], "In15": [7.46, 8.31, 5.59], "In16": [10.37, 0.81, 7.76], "In17": [8.93, 3.39, 1.87], "In18": [9.41, 5.43, 7.63], "In19": [0.04, 0.72, 2.55], "In20": [10.26, 8.63, 7.57], "In21": [7.61, 4.67, 4.9], "In22": [3.17, 10.27, 1.17], "In23": [5.38, -0.2, 6.3], "In24": [1.41, 6.4, 8.99], "In25": [2.42, 9.97, 8.76], "In26": [5.77, 4.24, 2.2], "In27": [1.27, 4.18, 2.99], "In28": [5.88, 1.47, 0.74], "In29": [9.35, 2.78, 10.25], "In30": [10.54, 6.9, 4.77], "In31": [8.58, 10.85, 1.21], "In32": [5.67, 8.15, 8.27], "In33": [7.49, 10.87, 8.99], "In34": [2.67, 9.39, 4.57], "In35": [10.71, 10.42, 4.84], "In36": [3.27, 1.39, 3.31], "In37": [5.89, 9.52, -0.27], "In38": [2.15, 0.8, 6.39], "In39": [2.9, 4.56, 11.06], "In40": [8.24, 7.45, 10.25], "In41": [4.92, 3.01, 5.35], "O42": [6.7, 10.21, 4.72], "O43": [1.82, 8.74, 1.4], "O44": [0.97, 8.45, 9.26], "O45": [10.6, 10.17, 0.95], "O46": [9.93, 4.34, 0.31], "O47": [9.5, 8.92, 5.66], "O48": [8.37, 2.82, 3.85], "O49": [9.68, 10.19, 8.94], "O50": [6.86, 9.66, 7.29], "O51": [3.96, 1.11, 5.29], "O52": [8.23, 4.2, 9.09], "O53": [4.55, 5.49, 1.16], "O54": [7.71, 6.32, 0.2], "O55": [0.66, 10.52, 7.33], "O56": [10.6, 7.63, -0.2], "O57": [1.55, 10.74, 10.7], "O58": [6.84, 0.37, 2.34], "O59": [4.86, 2.38, 2.39], "O60": [2.57, 0.8, 8.45], "O61": [7.72, 5.04, 2.74], "O62": [6.73, 0.17, 10.93], "O63": [2.75, 3.33, 4.2], "O64": [5.63, 3.45, 9.09], "O65": [1.21, 6.13, 2.27], "O66": [6.93, 8.95, 9.85], "O67": [3.42, 7.65, 3.67], "O68": [1.97, 0.9, 1.71], "O69": [6.42, 7.64, 3.71], "O70": [8.74, 7.32, 8.28], "O71": [9.57, 11.17, 3.2], "O72": [7.42, 9.04, 1.39], "O73": [0.33, 4.84, 4.98], "O74": [9.01, 3.77, 6.41], "O75": [10.92, 2.77, 2.84], "O76": [11.05, 2.01, 9.34], "O77": [1.33, 0.1, 4.44], "O78": [5.76, 7.34, 6.39], "O79": [4.69, 11.21, 0.14], "O80": [4.67, 8.66, 1.22], "O81": [0.08, 6.66, 7.31], "O82": [2.88, 4.98, 8.99], "O83": [5.43, 4.7, 4.19], "O84": [6.99, 3.3, 0.66], "O85": [9.53, 1.6, 0.71], "O86": [5.79, 12.0, 8.19], "O87": [5.74, 6.25, 9.14], "O88": [3.49, 2.55, 10.79], "O89": [9.59, 0.9, 5.74], "O90": [1.75, 3.68, 0.8], "O91": [9.65, 7.33, 2.91], "O92": [4.15, 9.03, 9.37], "O93": [0.89, 2.47, 6.62], "O94": [6.27, 4.3, 6.54], "O95": [0.7, 8.58, 4.52], "O96": [3.92, 10.51, 3.19], "O97": [3.43, 9.99, 6.46], "O98": [1.84, 6.4, 11.13], "O99": [6.57, 1.68, 5.75], "O100": [8.49, 1.46, 8.64], "O101": [3.35, 5.79, 6.27], "O102": [3.7, 3.16, 7.07], "O103": [-0.19, 5.17, 9.62], "O104": [8.58, 6.38, 5.56], "Pt105": [0.11, 8.11, 2.44]}}, "gap_in_hse06_ev": 2.21, "gap_in_r2scan_ev": 1.24, "levels": [{"charges": "+1/0", "above_valence_edge_in_hse06_ev": 2.42, "below_conduction_edge_in_hse06_ev": -0.21, "above_valence_edge_in_r2scan_ev": 1.76, "notes_on_hse06": ["Here it lies above the conduction edge, so charge 0 is at best metastable."]}, {"charges": "0/−1", "above_valence_edge_in_hse06_ev": 2.64, "below_conduction_edge_in_hse06_ev": -0.43, "above_valence_edge_in_r2scan_ev": 2.03, "notes_on_hse06": ["Here it lies above the conduction edge, so charge −1 is at best metastable."]}, {"charges": "−1/−2", "above_valence_edge_in_hse06_ev": 3.71, "below_conduction_edge_in_hse06_ev": -1.5, "above_valence_edge_in_r2scan_ev": 2.84, "notes_on_hse06": ["Here it lies above the conduction edge, so charge −2 is at best metastable."]}, {"charges": "−2/−3", "above_valence_edge_in_hse06_ev": 3.11, "below_conduction_edge_in_hse06_ev": -0.9, "above_valence_edge_in_r2scan_ev": 2.41, "notes_on_hse06": ["Here it lies above the conduction edge, so charge −3 is at best metastable."]}, {"charges": "−1/−3", "above_valence_edge_in_hse06_ev": 3.41, "below_conduction_edge_in_hse06_ev": -1.2, "above_valence_edge_in_r2scan_ev": 2.63, "notes_on_hse06": ["Here it lies above the conduction edge, so charge −3 is at best metastable."]}], "vertical_levels": [{"from_charge": "0", "to_charge": "+1", "above_valence_edge_in_hse06_ev": 0.81, "below_conduction_edge_in_hse06_ev": 1.4}, {"from_charge": "−1", "to_charge": "0", "above_valence_edge_in_hse06_ev": 1.49, "below_conduction_edge_in_hse06_ev": 0.73}, {"from_charge": "−2", "to_charge": "−1", "above_valence_edge_in_hse06_ev": 2.06, "below_conduction_edge_in_hse06_ev": 0.15}, {"from_charge": "−3", "to_charge": "−2", "above_valence_edge_in_hse06_ev": 1.78, "below_conduction_edge_in_hse06_ev": 0.43}], "u_by_charge_in_hse06_ev": {"0": 0.22, "−1": 1.07, "−2": -0.6}, "states_in_hse06": [{"charge": "+1", "unpaired_electrons": 0, "carriers": "on or beside the defect", "lowest_of_the_charges_tried_at_fermi_levels": "throughout the gap", "formation_energy_in_r2scan_ev": 2.37, "correction_included_in_hse06_ev": 0.16, "bonds_of_the_added_Pt": "O at 1.98, O at 2.00, O at 2.04, O at 2.04, O at 2.05, O at 2.08 Å", "unpaired_electrons_tried_in_either_method": [0, 2, 4], "starts": {"HSE06": 1, "r²SCAN": 11}, "largest_force_ev_per_angstrom": 0.047, "relaxed_positions_of_atoms_that_moved_over_0.15_angstrom": {"O45": [10.61, 10.01, 1.12], "O65": [1.06, 6.23, 2.32], "O86": [5.64, 11.82, 8.25], "O88": [3.36, 2.59, 10.71], "O95": [0.66, 8.52, 4.25]}}, {"charge": "0", "unpaired_electrons": 1, "carriers": "on or beside the defect", "formation_energy_in_r2scan_ev": 4.13, "bonds_of_the_added_Pt": "O at 1.98, O at 2.02, O at 2.07, O at 2.10, O at 2.33 Å", "atoms_with_most_spin": [{"atom": "Pt105", "spin": 0.65}, {"atom": "O65", "spin": 0.14, "from_the_added_atom_angstrom": 2.3, "bonds": "In at 2.05, In at 2.18, In at 2.28, Pt at 2.33 Å"}, {"atom": "O45", "spin": 0.13, "from_the_added_atom_angstrom": 2.5, "bonds": "In at 2.11, In at 2.11, In at 2.18 Å"}], "unpaired_electrons_tried_in_either_method": [1, 3], "starts": {"HSE06": 1, "r²SCAN": 12}, "largest_force_ev_per_angstrom": 0.005, "relaxed_positions_of_atoms_that_moved_over_0.15_angstrom": {"O45": [10.57, 10.32, 0.85], "O56": [10.63, 7.67, -0.04], "O95": [0.66, 8.51, 4.38]}}, {"charge": "−1", "unpaired_electrons": 0, "carriers": "on or beside the defect", "formation_energy_in_r2scan_ev": 6.16, "correction_included_in_hse06_ev": 0.07, "bonds_of_the_added_Pt": "O at 1.97, O at 2.05, O at 2.06, O at 2.12 Å", "other_minima": [{"uncorrected_energy_over_this_in_hse06_ev": 0.48, "unpaired_electrons": 2, "carriers": "some away from the defect"}], "unpaired_electrons_tried_in_either_method": [0, 2], "starts": {"HSE06": 3, "r²SCAN": 13}, "largest_force_ev_per_angstrom": 0.03, "relaxed_positions_of_atoms_that_moved_over_0.15_angstrom": {"In27": [1.36, 3.97, 2.89], "O43": [1.7, 8.78, 1.5], "O45": [10.51, 10.66, 0.49], "O56": [10.59, 7.73, 0.03], "O65": [1.48, 5.85, 2.27], "O85": [9.37, 1.78, 0.73], "O90": [1.75, 3.55, 0.7]}}, {"charge": "−2", "unpaired_electrons": 1, "carriers": "on or beside the defect", "formation_energy_in_r2scan_ev": 9.0, "correction_included_in_hse06_ev": 0.37, "bonds_of_the_added_Pt": "O at 2.04, O at 2.09, O at 2.21, In at 2.70 Å", "atoms_with_most_spin": [{"atom": "Pt105", "spin": 0.58}, {"atom": "O43", "spin": 0.16, "from_the_added_atom_angstrom": 2.2, "bonds": "In at 2.10, In at 2.20, Pt at 2.21, In at 2.30 Å"}, {"atom": "O71", "spin": 0.1, "from_the_added_atom_angstrom": 2.7, "bonds": "In at 2.15, In at 2.16, In at 2.26, In at 2.27 Å"}], "other_minima": [{"uncorrected_energy_over_this_in_hse06_ev": 0.53, "unpaired_electrons": 3, "carriers": "some away from the defect"}], "unpaired_electrons_tried_in_either_method": [1, 3], "starts": {"HSE06": 2, "r²SCAN": 17}, "largest_force_ev_per_angstrom": 0.038, "relaxed_positions_of_atoms_that_moved_over_0.15_angstrom": {"In3": [7.46, 2.98, 7.66], "In4": [1.74, 1.47, 10.91], "In7": [0.06, 6.46, 1.4], "In9": [-0.14, 9.33, 10.95], "In12": [2.06, 4.21, 5.93], "In18": [9.59, 5.56, 7.36], "In22": [3.03, 10.16, 1.25], "In24": [1.33, 6.42, 9.18], "In27": [1.28, 3.89, 2.6], "In29": [10.28, 3.7, 10.19], "In30": [10.66, 6.88, 4.56], "In40": [8.04, 7.3, 9.92], "O43": [1.64, 8.6, 1.36], "O45": [10.41, 10.25, 0.68], "O46": [10.37, 4.53, 0.73], "O52": [8.43, 4.3, 9.25], "O54": [7.84, 6.24, 0.16], "O56": [10.43, 7.6, -0.69], "O62": [6.58, 0.15, 10.93], "O64": [5.75, 3.45, 9.0], "O65": [1.61, 5.89, 2.64], "O67": [3.57, 7.78, 3.71], "O70": [8.72, 7.33, 7.99], "O73": [0.22, 4.79, 5.1], "O77": [1.44, 0.1, 4.66], "O79": [4.54, 11.19, 0.22], "O81": [0.14, 6.77, 7.22], "O82": [3.06, 5.28, 9.15], "O85": [9.43, 1.62, 0.87], "O86": [5.56, 11.74, 8.28], "O87": [5.97, 6.28, 9.07], "O90": [1.69, 3.36, 0.53], "O91": [9.9, 7.07, 2.56], "O95": [0.77, 8.56, 4.69], "O98": [1.54, 6.27, 11.33], "O100": [8.35, 1.35, 8.42], "O103": [-0.05, 4.9, 9.26], "O104": [8.67, 6.42, 5.33], "Pt105": [0.13, 9.26, 2.84]}}, {"charge": "−3", "unpaired_electrons": 0, "carriers": "on or beside the defect", "formation_energy_in_r2scan_ev": 11.41, "correction_included_in_hse06_ev": 0.8, "bonds_of_the_added_Pt": "O at 2.02, O at 2.04, In at 2.56, In at 2.85 Å", "other_minima": [{"uncorrected_energy_over_this_in_hse06_ev": 0.22, "unpaired_electrons": 0}, {"uncorrected_energy_over_this_in_hse06_ev": 0.45, "unpaired_electrons": 2, "carriers": "some away from the defect"}], "unpaired_electrons_tried_in_either_method": [0, 2], "starts": {"HSE06": 3, "r²SCAN": 18}, "largest_force_ev_per_angstrom": 0.044, "relaxed_positions_of_atoms_that_moved_over_0.15_angstrom": {"In2": [7.92, 7.06, 2.12], "In3": [7.41, 2.97, 7.68], "In4": [1.69, 1.5, 10.9], "In7": [0.13, 6.62, 1.45], "In9": [-0.25, 9.47, 10.96], "In12": [2.03, 4.24, 5.94], "In14": [5.65, 9.26, 3.0], "In18": [9.53, 5.47, 7.53], "In19": [-0.15, 0.82, 2.18], "In22": [2.99, 10.21, 1.27], "In24": [1.24, 6.4, 9.25], "In27": [1.19, 3.98, 2.68], "In29": [10.14, 3.58, 10.39], "In30": [10.62, 6.87, 4.64], "In31": [8.41, 10.69, 1.26], "In32": [5.51, 8.24, 8.21], "In34": [2.81, 9.48, 4.72], "In37": [5.74, 9.57, -0.28], "In38": [2.13, 0.91, 6.53], "In39": [2.68, 4.53, 11.12], "In40": [8.0, 7.31, 9.95], "O43": [1.56, 8.67, 1.17], "O45": [10.27, 10.65, 0.43], "O46": [10.45, 4.76, 0.92], "O47": [9.44, 9.07, 5.6], "O49": [9.59, 10.17, 8.77], "O52": [8.35, 4.3, 9.27], "O56": [10.3, 7.77, -0.55], "O58": [6.97, 0.6, 2.32], "O62": [6.59, 0.12, 10.97], "O65": [1.73, 5.95, 2.69], "O67": [3.89, 7.89, 3.7], "O69": [6.61, 7.5, 3.76], "O70": [8.7, 7.31, 8.04], "O72": [7.2, 9.0, 1.47], "O75": [10.95, 2.63, 2.88], "O77": [1.49, 0.15, 4.69], "O79": [4.53, 11.21, 0.24], "O80": [4.5, 8.63, 1.17], "O82": [2.96, 5.26, 9.16], "O85": [9.71, 2.21, 0.45], "O86": [5.63, 11.81, 8.26], "O90": [1.65, 3.35, 0.6], "O91": [9.9, 7.2, 2.64], "O95": [0.77, 8.55, 5.1], "O97": [3.58, 9.93, 6.59], "O98": [1.52, 6.3, 11.38], "O100": [8.35, 1.35, 8.39], "O103": [-0.16, 4.91, 9.52], "O104": [8.66, 6.4, 5.4], "Pt105": [0.95, 8.8, 3.09]}}]}